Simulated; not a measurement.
{"formula": "SrVAsO6", "space_group": "P-31c", "property": "band gap under pressure", "method": {"name": "r²SCAN, from cells of slightly less and more volume with the shape and atoms relaxed, at 0 K", "program": "dft", "known_error": "In our tests of r²SCAN on nine mostly stiff crystals without moments, the gap's dE/d ln V was on average 1.0 eV from the measured one and its dE/dP 7 meV per GPa, though a soft crystal's error per GPa can be many times that."}, "notes": ["The remaining notes are on the crystal's structure and ground state.", "The gap in r²SCAN is typically 20 to 30% too narrow, by our tests."], "caution": "Some of these results are doubtful; see the notes after them.", "structure": {"cell": {"a": 4.949, "c": 10.742}, "sites": [["Sr", "2b", 0, 0, 0], ["V", "2c", "1/3", "2/3", 0.25], ["As", "2d", "2/3", "1/3", 0.25], ["O", "12i", 0.0063, 0.3917, 0.653]], "relaxed_in": "r²SCAN", "starting_structure": "a calculated one from the Alexandria database"}, "values": {"gap_slope_with_pressure_meV_per_GPa": 9.1, "gap_slope_with_log_volume_eV": -0.98, "least_direct_gap_slope_with_log_volume_eV": -1.04, "hydrostatic_bulk_modulus_GPa": 107}, "ground_state": {"method": "r²SCAN", "program": "dft", "energy_above_hull_meV_per_atom": 58, "band_gap_eV": 1.99, "magnetic_order": "none"}, "notes_on_the_results": {"notes": ["With 2% less and more volume (steps of 0.02 in ln V), and the shape and atoms relaxed, the pressure changes by +2.23 and −2.06 GPa, which is a bulk modulus of 107 GPa. Each 1% of volume changes a by 0.18% and c by 0.63%.", "The r²SCAN gap changes by +19 meV when squeezed and by −20 meV when stretched, so dE/d ln V is −0.98 eV and dE/dP is 9.1 meV per GPa.", "The least direct gap changes by +21 meV when squeezed and by −21 meV when stretched, so its dE/d ln V is −1.04 eV and its dE/dP is 9.7 meV per GPa.", "A slope of under 1 eV in the volume is within the method's error, so even its sign is unsure."]}, "run_times": {"this_property": ["r²SCAN relaxation in a fixed cell, 5 runs (18 atoms, 256 k-points): from 6 s (2 steps) to 17 s (4 steps) on 16 vCPUs, summing to 52 s.", "r²SCAN single point with band energies, 3 runs (18 atoms, 48 k-points, bands at 29 k-points): 9 to 10 s each on 4 vCPUs (AMD EPYC), summing to 28 s.", "Together these used 16 vCPU-minutes."]}}